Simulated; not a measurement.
{"formula": "BaAu2Si2", "space_group": "I4/mmm", "property": "Bader charges", "method": {"name": "r²SCAN, with Bader's analysis of the density", "program": "our DFT code", "known_error": "In our tests on over 100 crystals, our DFT code's and VASP's mean charges of an element differed by 0.01 e in the median, and by about 0.3 e at most, in perchlorates, where our DFT code's match a calculation with all the electrons."}, "notes": ["A Bader charge is not an oxidation state: in a salt it's usually smaller, and in an alloy it also counts how the atoms share the space.", "Our own script averages the atoms' charges, and gives any maximum of the density on a bond between two like atoms of a non-metal or metalloid to those atoms.", "Electrons between the atoms, as in an electride, count as an atom's unless the density has a maximum there.", "The values leave out spin–orbit coupling."], "values": {"mean_charges_e": {"Ba": 1.28, "Au": -0.73, "Si": 0.09}, "mean_basin_volumes_Å3": {"Ba": 23.7, "Au": 23.4, "Si": 18.0}}, "structure": {"cell": {"a": 4.571, "c": 10.194}, "sites": [["Ba", "2a", 0, 0, 0], ["Au", "4d", 0, 0.5, 0.25], ["Si", "4e", 0, 0, 0.3789]], "relaxed_in": "r²SCAN", "starting_structure": "a calculated one, made by putting other elements into a structure from the Materials Project or the Crystallography Open Database and relaxing it with the learned potential PET-OMat"}, "ground_state": {"method": "r²SCAN", "program": "our DFT code", "energy_above_hull_meV_per_atom": 59, "magnetic_order": "none"}, "run_times": {"this_property": ["Our DFT code, r²SCAN single point with Bader charges (5 atoms, 864 k-points): 16 s on 4 vCPUs (Intel Xeon)."]}}